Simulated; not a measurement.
{"formula": "Ca2Pd3In", "space_group": "R-3m", "property": "plasma frequency and Fermi velocity", "method": {"name": "r²SCAN", "program": "The DFT code and BoltzTraP2 26.3.1", "known_error": "In our tests on 28 metals, its plasma frequencies missed the measured ones by 13% in the median and were mostly too high, most of all in the magnets Fe and FeSn, at 1.7 and 2.6 times the measured."}, "notes": ["BoltzTraP2 interpolated the bands from 3588 irreducible k-points. The sums over the Fermi surface are at 300 K, without spin–orbit coupling. The plasma frequency is Drude's, unscreened. All electrons are taken to have one mean free path λ, which isn't calculated. Correlations that make electrons heavier are left out."], "structure": {"cell": {"a": 5.712, "c": 12.905}, "sites": [["Ca", "6c", 0, 0, 0.3733], ["Pd", "9d", 0.5, 0, 0.5], ["In", "3a", 0, 0, 0]], "relaxed_in": "r²SCAN", "starting_structure": "a calculated one from the Alexandria database"}, "values": {"plasma_frequency_eV": 4.38, "rms_fermi_velocity_1e5_m_per_s": 5.83, "resistivity_times_mean_free_path_1e-16_ohm_m2": 15.8, "lowest_plasma_frequency_eV": 3.88, "highest_plasma_frequency_eV": 5.25, "resistivity_times_mean_free_path_along_best_axis_1e-16_ohm_m2": 11.6, "resistivity_times_mean_free_path_along_worst_axis_1e-16_ohm_m2": 19.2}, "ground_state": {"method": "r²SCAN", "program": "dft", "energy_above_hull_meV_per_atom": 0, "magnetic_order": "none"}, "notes_on_the_results": {"notes": ["The plasma frequency is 3.88 eV in the ab plane and 5.25 along c, with a root mean square of 4.38. On their own k-mesh, these sums have 0.44 states per eV and atom at the Fermi level.", "The resistivity times λ is 19.2 × 10⁻¹⁶ Ω m² in the ab plane and 11.6 along c, with a harmonic mean of 15.8."]}, "run_times": {"this_property": ["r²SCAN single point with band energies, 2 runs (6 atoms, 432 k-points): 14 s (bands at 77 k-points) and 22 s (bands at 189 k-points) on 4 vCPUs (AMD EPYC).", "r²SCAN single point with band energies, 8 runs (6 atoms, 432 k-points): from 10 s (bands at 489 k-points) to 22 s (bands at 1,794 k-points) on 16 vCPUs (AMD EPYC), summing to 1.9 min.", "BoltzTraP2, band interpolation and Boltzmann transport, 4 runs (6 atoms, 3 bands): from 3 s (77 irreducible k-points) to 13 s (1,313 irreducible k-points) on 4 vCPUs (AMD EPYC), summing to 28 s.", "BoltzTraP2, band interpolation and Boltzmann transport (6 atoms, 3 bands, 3,588 irreducible k-points): 72 s on 32 vCPUs (AMD EPYC).", "Together these used 73 vCPU-minutes."]}}